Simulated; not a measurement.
{"formula": "BaPt2Sb2", "space_group": "C2/m", "property": "Mössbauer parameters", "of": {"nucleus": "121Sb"}, "method": {"name": "r²SCAN+rVV10", "program": "dft", "known_error": "In our tests its isomer shifts missed 16 measured ones by 0.5 mm/s on average, and its quadrupole couplings missed 83 measured ones of various elements, three of them Sb's, by 10% in the median."}, "notes": ["The parameters are for atoms at rest. Velocities are for the γ ray of 37.13 keV. The coupling is eQVzz, for the ground level's tabulated quadrupole moment Q of −543 mb (Stone, IAEA, INDC(NDS)-0833, 2021).", "The isomer shift is against InSb, from the density at the nucleus by a straight line that is fitted to the measured shifts of 16 sites. In our tests that line put InSb itself at +0.47 mm/s, and not at zero. How well it ranks similar crystals hasn't been tested.", "Spin–orbit coupling is left out, which can move the gradients at and beside Pt and Sb. In our tests it moved some heavy elements' by next to nothing, and Bi's in Bi₂Se₃ by over half.", "The remaining notes are on the crystal's structure and ground state.", "A crystal with this formula and space group has been made, but this one began from another, predicted structure, and needn't have the same arrangement of atoms."], "structure": {"cell": {"a": 11.905, "b": 4.629, "c": 4.982, "beta": 113.82}, "sites": [["Ba", "2a", 0, 0, 0], ["Pt", "4i", 0.243, 0, 0.824], ["Sb", "4i", 0.3487, 0, 0.4275]], "relaxed_in": "r²SCAN+rVV10", "starting_structure": "a guess, made by putting other elements into another crystal's structure, and relaxing or resizing it with learned potentials"}, "values": {"sites": {"Sb": {"isomer_shift_mm_per_s": 0.08, "quadrupole_coupling_mm_per_s": -9.15, "Vzz_1e21_V_per_m2": 20.9, "asymmetry": 0.4, "Vzz_axis": "at 81° to its shortest bond (to Pt)"}}}, "ground_state": {"method": "r²SCAN+rVV10", "program": "dft", "energy_above_hull_meV_per_atom": 41, "magnetic_order": "none"}, "notes_on_the_results": {"notes": ["By Löwdin's projections, Sb's valence shell holds 1.62 s and 3.38 p electrons, of which the p orbital along the axis of Vzz holds 1.01 electrons, and the two across it 1.18 each on average. These counts move charge from anions to cations, so they compare only between sites with like neighbours, and to about 0.03 electron. In our tests an imbalance of under 0.2 electron followed the gradient poorly. In a few test crystals an s electron was worth about −19 mm/s of shift, and a p electron +1.", "The remaining notes are on the crystal's structure and ground state.", "The crystal lies 41 meV per atom above another structure of this formula, one from our own calculations in space group C2/m too but with its atoms arranged differently."]}, "run_times": {"this_property": ["r²SCAN+rVV10 single point with electric field gradients, 2 runs (5 atoms): 16 s (1,620 k-points) and 28 s (3,200 k-points) on 16 vCPUs (Intel Xeon).", "r²SCAN+rVV10 single point (5 atoms, 768 k-points): 5 s on 16 vCPUs (AMD EPYC).", "Together these used 13 vCPU-minutes."]}}